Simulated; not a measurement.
{"formula": "Tl3Cu2PdF9", "space_group": "C2", "property": "magnetic ground state among collinear orders", "method": {"name": "r²SCAN+U (U = 3 eV on Cu)", "program": "dft", "known_error": "It can choose the wrong order, or give one to a crystal that really has none, and on three antiferromagnets of divalent Cu in our tests, r²SCAN with a U made the strongest coupling 1.3 to 1.9 times the measured one. Its competing phases and elements may have used any of our builds. Put on one zero, their energies agreed within 0.13 meV per atom in nine of ten, but about one magnetic run in fifty ended in another state."}, "notes": ["The moments are spins alone, and a site's is that within a sphere whose radius is about 0.4 of its atom's shortest bond.", "A label such as F5 counts that element's sites, in the structure's order.", "The values with spin–orbit coupling rest on a further run, with no atom moved and the spins started along c. All the others leave it out.", "Where Cu is beyond divalent, the gap and the moments can be false: r²SCAN with a U gave both to LaCuO₃, whose films are paramagnetic metals (Wang et al., arXiv:2504.07369, 2025).", "With a U, an order of the d orbitals can distort a crystal far more than it really does."], "caution": "Some of these results are doubtful; see the notes after them.", "structure": {"cell": {"a": 10.113, "b": 6.002, "c": 7.268, "beta": 92.19}, "sites": [["Tl", "2a", 0, 0, 0], ["Tl", "4c", 0.1685, 0.4814, 0.6684], ["Cu", "4c", 0.1626, 0.4927, 0.1622], ["Pd", "2b", 0, 0.9716, 0.5], ["F", "2a", 0, 0.5054, 0], ["F", "4c", 0.0794, 0.2247, 0.3315], ["F", "4c", 0.0879, 0.715, 0.3184], ["F", "4c", 0.1782, 0.9849, 0.6765], ["F", "4c", 0.2387, 0.279, 0.0061]], "relaxed_in": "r²SCAN+U (U = 3 eV on Cu)", "starting_structure": "a calculated one from the Alexandria database"}, "values": {"magnetic_order": "antiferromagnetic", "kind_of_order_is_decided_in_this_method": true, "net_moment_μB_per_formula_unit": 0.0, "site_moments_μB": {"Cu": [0.76, -0.76], "Pd": [1.34, -1.34], "F5": [0.05, -0.05], "F2": [0.09, -0.09]}, "with_spin_orbit": {"sizes_of_spin_moments_μB": {"Cu": 0.75, "Pd": 1.33}}, "without_it_on_the_same_k_points": {"sizes_of_spin_moments_μB": {"Cu": 0.76, "Pd": 1.34}}, "list_of_orders": [{"order": "the ground state's order (spins opposed in all of the Cu–Cu pairs at 4.00 Å, all of the Cu–Pd pairs at 4.17 Å, all of the Cu–Cu pairs at 4.21 Å and all of the Cu–Pd pairs at 4.31 Å)", "energy_meV_per_magnetic_atom": -76}, {"order": "Cu opposed to Pd (spins opposed in none of the Cu–Cu pairs at 4.00 Å, all of the Cu–Pd pairs at 4.17 Å, none of the Cu–Cu pairs at 4.21 Å and all of the Cu–Pd pairs at 4.31 Å)", "energy_meV_per_magnetic_atom": -73}, {"order": "spins opposed in all of the Cu–Cu pairs at 4.00 Å, 3/4 of the Cu–Pd pairs at 4.17 Å, half of the Cu–Cu pairs at 4.21 Å and none of the Cu–Pd pairs at 4.31 Å", "energy_meV_per_magnetic_atom": -65}, {"order": "parallel spins", "energy_meV_per_magnetic_atom": 0}]}, "ground_state": {"method": "r²SCAN+U", "program": "dft", "energy_above_hull_meV_per_atom": 13}, "notes_on_the_results": {"notes": ["By their coarse meshes of k-points, the list's energies can be several meV off.", "The crystal's relaxation began in space group P-3m1 with 15 atoms in the primitive cell, and didn't keep that symmetry.", "Spins are opposed in all of the Cu–Cu pairs at 3.97 Å and in all of the Cu–Pd pairs at 4.13 Å. The spins form alternating (001) layers, 2.5 Å apart. The pairs that F bridges at over 140° are Cu–F–Cu at 3.97 Å (176°) and 4.24 Å (174°), all opposed; and Cu–F–Pd at 4.13 to 4.34 Å (179 to 180°), all opposed.", "This is the lowest state found from 13 collinear starts. The list's distances and energies, per Cu or Pd atom, are from rougher runs with fewer k-points, on the structure relaxed from parallel spins. With the two compared states relaxed and with the full k-points, this state lies 79 meV per Cu or Pd atom below parallel spins. The list leaves out further states, from −57 up.", "The electrons with a U may settle in several states, and this is the lowest that a search found in this cell. The orbitals with a U have less symmetry than the starting structure, and the atoms were free to follow. A run that starts from free atoms' orbitals, with high parallel spins, ends instead in a metal. That lies 39 meV per atom above the lowest state that a search of the orbitals finds, with both on a starting guess that a learned potential had relaxed and DFT hadn't.", "The crystal has moments on Pd, which has no U, and in our tests on such compounds the gap in r²SCAN+U was typically a third of HSE06's."]}}